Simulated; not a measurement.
{"formula": "Ag3TcI2F6", "space_group": "P-1", "property": "magnetic ground state among collinear orders", "method": {"name": "r²SCAN", "program": "dft", "known_error": "On oxides and halides that come out as metals without a U in our tests, it told rightly whether a magnet has a net moment or is an antiferromagnet in 25 of 44, and gave moments to 32 of 38 that have no magnetic order. Its competing phases and elements may have used any of our builds. Put on one zero, their energies agreed within 0.13 meV per atom in nine of ten, but about one magnetic run in fifty ended in another state."}, "notes": ["The moments are spins alone, and a site's is that within a sphere whose radius is about 0.4 of its atom's shortest bond. That holds only a third to three quarters of a 4d or 5d ion's spin.", "A label such as Ag2 counts that element's sites, in the structure's order.", "The values with spin–orbit coupling rest on a further run, with no atom moved and the spins started along c. All the others leave it out.", "The polarisation is averaged over about 0.1 eV.", "Without a U, r²SCAN can turn an insulating oxide or halide with moments into a metal.", "r²SCAN can give a metal moments that are too large, or that the real one lacks, and can choose the wrong order."], "caution": "Some of these results are doubtful; see the notes after them.", "values": {"magnetic_order": "ferromagnetic", "kind_of_order_is_decided_in_this_method": true, "net_moment_μB_per_formula_unit": 2.04, "magnetisation_T": 0.1, "site_moments_μB": {"Ag2": -0.07, "Ag1": -0.09, "Ag4": -0.06, "Ag3": -0.05, "Tc": 1.44, "I2": -0.06, "I1": -0.1, "F5": 0.04, "F6": 0.05, "F3": 0.04, "F4": 0.06, "F1": 0.04, "F2": 0.06}, "spin_polarisation_at_fermi_level_percent": 75, "with_spin_orbit": {"sizes_of_spin_moments_μB": {"Tc": 1.44}, "net_spin_moment_μB_per_formula_unit": 2.1}, "without_it_on_the_same_k_points": {"sizes_of_spin_moments_μB": {"Tc": 1.44}, "net_spin_moment_μB_per_formula_unit": 2.03}}, "structure": {"cell": {"a": 6.6, "b": 7.729, "c": 10.069, "alpha": 88.21, "beta": 88.11, "gamma": 65.73}, "sites": [["Ag", "1a", 0, 0, 0], ["Ag", "1b", 0, 0, 0.5], ["Ag", "2i", 0.1493, 0.5363, 0.3356], ["Ag", "2i", 0.4435, 0.5112, 0.8108], ["Tc", "2i", 0.4875, 0.0122, 0.7476], ["I", "2i", 0.1602, 0.6215, 0.067], ["I", "2i", 0.1638, 0.6321, 0.602], ["F", "2i", 0.2156, 0.1284, 0.6493], ["F", "2i", 0.2478, 0.1033, 0.1527], ["F", "2i", 0.343, 0.8804, 0.8527], ["F", "2i", 0.3658, 0.8594, 0.3556], ["F", "2i", 0.3755, 0.2228, 0.863], ["F", "2i", 0.411, 0.1964, 0.3693]], "relaxed_in": "r²SCAN", "starting_structure": "a calculated one from the Alexandria database"}, "ground_state": {"method": "r²SCAN", "program": "dft", "energy_above_hull_meV_per_atom": 0}, "notes_on_the_results": {"notes": ["By their coarse meshes of k-points, the list's energies can be several meV off.", "The runs in the list of orders had another structure, spin state or filling of the orbitals than the ground state, so their energies don't measure the coupling of its spins.", "The crystal's relaxation began in space group C2/m with 12 atoms in the primitive cell, and didn't keep that symmetry.", "This is the lowest state found from 29 collinear starts. The list's distances and energies, per Tc, are from rougher runs with fewer k-points, on one structure from earlier in the search, far from the final one. With the two compared states relaxed and with the full k-points, the best other state (spins opposed in half of the pairs at 5.05 Å, all at 6.63 Å and half at 7.75 Å) lies 15.1 meV per Tc higher. The list leaves out further states, from +23 up.", "Parallel spins gain 83 meV per Tc by a distortion that changes the crystal's symmetry, to which an opposed order led, and the comparison allows for that.", "The ground state's Fermi level lies about 0.3 eV below a gap of about 1.8 eV, with 2 holes between them for every 24 atoms. The minority spin has a gap of 2.02 eV, with the Fermi level within 0.05 eV of its lower edge."]}}